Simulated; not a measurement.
{"series": "Core levels after adsorption of the methylaluminium chlorides on bare β-Si₃N₄(0001)", "what_changes": "the number of Cl", "about": "These values are gathered from the members' own records, and the series may have further members that aren't given here. A pair of members is compared in the methods that have both. The methods disagree on it if two put it in opposite orders, each by more than any stated margin, and it's otherwise too close to tell if one is within that margin. Signs are counted likewise. A percentage is null where the mean size is within the margin. Agreement between methods doesn't show that they're right.", "quantities": [{"quantity": "Al 2p3/2 binding energy from the clean face's vacuum level, in eV", "methods_and_checks": ["Plane-wave PAW DFT in VASP 6.6.1, as the difference of total energies with and without a core hole, corrected on a surface for the hole's periodic images. Each functional takes the same structure, which r²SCAN+rVV10 in our DFT code relaxed, mostly from a learned potential's proposal. Each element's binding energies are tied to one measured line, so the functionals' agreement on their size shows little, and it's their changes between members that test them. The runs have a frozen core, and on our test molecules r²SCAN's 2p shifts of Al, Si, P and S were on average 6 to 7% larger than all-electron PySCF's, by up to 0.6 eV, and some metals' were off by as large a share or more. A small shift whose initial- and final-state parts nearly cancel can be off by a larger one. A member with unlike atoms of an element gives the sort that its note names. Unless the quantity names an element, that atom can be of another element from one member to the next, as the one that binds comes first. Outside metals each face has its own zero, its vacuum level, so a change of binding energy between faces includes that of their potentials, and spectra wouldn't show it as it stands. Members can differ in their site and coverage, and their own records have the known errors."], "members": [{"member": "AlMe3", "note": "2p3/2 of Al in AlMe3, bonded to 3 C, and to N of the surface; its sort is unchecked against measurements", "r²SCAN": 81.04, "HSE06": 81.08, "PBEsol": 80.79}, {"member": "AlMe2Cl", "note": "2p3/2 of Al in AlMe2Cl, bonded to 2 C and Cl, and to N of the surface; its sort is unchecked against measurements", "r²SCAN": 81.04, "HSE06": 81.04, "PBEsol": 80.84}, {"member": "AlCl3", "note": "2p3/2 of Al in AlCl3, bonded to 3 Cl, and to N of the surface; its sort is unchecked against measurements", "r²SCAN": 81.33, "HSE06": 81.29, "PBEsol": 81.06}], "agreement": {"margin": 0.1, "all methods": {"on_each_member's_sign": {"agree": 3, "disagree": 0}, "on_each_pair's_order": {"agree": 2, "disagree": 0, "too_close_to_tell": 1}}, "HSE06 against r²SCAN": {"on_each_member's_sign": {"agree": 3, "disagree": 0}, "on_each_pair's_order": {"agree": 2, "disagree": 0, "too_close_to_tell": 1}, "mean_difference": 0.0, "mean_absolute_difference_as_percent_of_the_mean_size": 0.0, "mean_absolute_difference_in_changes_between_members_as_percent_of_their_mean_size": 27.6}, "PBEsol against r²SCAN": {"on_each_member's_sign": {"agree": 3, "disagree": 0}, "on_each_pair's_order": {"agree": 2, "disagree": 0, "too_close_to_tell": 1}, "mean_difference": -0.24, "mean_absolute_difference_as_percent_of_the_mean_size": 0.3, "mean_absolute_difference_in_changes_between_members_as_percent_of_their_mean_size": 24.1}}}, {"quantity": "shift of the named atom's line from the free molecule's, in eV", "methods_and_checks": ["Plane-wave PAW DFT in VASP 6.6.1, as the difference of total energies with and without a core hole, corrected on a surface for the hole's periodic images. Each functional takes the same structure, which r²SCAN+rVV10 in our DFT code relaxed, mostly from a learned potential's proposal. Each element's binding energies are tied to one measured line, so the functionals' agreement on their size shows little, and it's their changes between members that test them. The runs have a frozen core, and on our test molecules r²SCAN's 2p shifts of Al, Si, P and S were on average 6 to 7% larger than all-electron PySCF's, by up to 0.6 eV, and some metals' were off by as large a share or more. A small shift whose initial- and final-state parts nearly cancel can be off by a larger one. A member with unlike atoms of an element gives the sort that its note names. Unless the quantity names an element, that atom can be of another element from one member to the next, as the one that binds comes first. Outside metals each face has its own zero, its vacuum level, so a change of binding energy between faces includes that of their potentials, and spectra wouldn't show it as it stands. Members can differ in their site and coverage, and their own records have the known errors."], "members": [{"member": "AlMe3", "note": "2p3/2 of Al in AlMe3, bonded to 3 C, and to N of the surface; counted from free AlMe3's Al bonded to 3 C; its sort is unchecked against measurements", "r²SCAN": 1.7, "HSE06": 1.77, "PBEsol": 1.47}, {"member": "AlMe2Cl", "note": "2p3/2 of Al in AlMe2Cl, bonded to 2 C and Cl, and to N of the surface; counted from free AlMe2Cl's Al bonded to 2 C and Cl; its sort is unchecked against measurements", "r²SCAN": 0.59, "HSE06": 0.6, "PBEsol": 0.47}, {"member": "AlCl3", "note": "2p3/2 of Al in AlCl3, bonded to 3 Cl, and to N of the surface; counted from free AlCl3's Al bonded to 3 Cl; its sort is unchecked against measurements", "r²SCAN": -1.31, "HSE06": -1.35, "PBEsol": -1.34}], "agreement": {"margin": 0.1, "all methods": {"on_each_member's_sign": {"agree": 3, "disagree": 0}, "on_each_pair's_order": {"agree": 3, "disagree": 0}}, "HSE06 against r²SCAN": {"on_each_member's_sign": {"agree": 3, "disagree": 0}, "on_each_pair's_order": {"agree": 3, "disagree": 0}, "mean_difference": 0.0133, "mean_absolute_difference_as_percent_of_the_mean_size": 3.3, "mean_absolute_difference_in_changes_between_members_as_percent_of_their_mean_size": 3.7}, "PBEsol against r²SCAN": {"on_each_member's_sign": {"agree": 3, "disagree": 0}, "on_each_pair's_order": {"agree": 3, "disagree": 0}, "mean_difference": -0.127, "mean_absolute_difference_as_percent_of_the_mean_size": 10.6, "mean_absolute_difference_in_changes_between_members_as_percent_of_their_mean_size": 6.6}}}, {"quantity": "C 1s binding energy from the clean face's vacuum level, in eV", "methods_and_checks": ["Plane-wave PAW DFT in VASP 6.6.1, as the difference of total energies with and without a core hole, corrected on a surface for the hole's periodic images. Each functional takes the same structure, which r²SCAN+rVV10 in our DFT code relaxed, mostly from a learned potential's proposal. Each element's binding energies are tied to one measured line, so the functionals' agreement on their size shows little, and it's their changes between members that test them. The runs have a frozen core, and on our test molecules r²SCAN's 2p shifts of Al, Si, P and S were on average 6 to 7% larger than all-electron PySCF's, by up to 0.6 eV, and some metals' were off by as large a share or more. A small shift whose initial- and final-state parts nearly cancel can be off by a larger one. A member with unlike atoms of an element gives the sort that its note names. Unless the quantity names an element, that atom can be of another element from one member to the next, as the one that binds comes first. Outside metals each face has its own zero, its vacuum level, so a change of binding energy between faces includes that of their potentials, and spectra wouldn't show it as it stands. Members can differ in their site and coverage, and their own records have the known errors."], "members": [{"member": "AlMe3", "note": "1s of C in AlMe3, bonded to 3 H and Al, and to Si of the surface; its sort is unchecked against measurements", "r²SCAN": 290.3, "HSE06": 290.33, "PBEsol": 290.35}, {"member": "AlMe2Cl", "note": "1s of C in AlMe2Cl, bonded to 3 H and Al, and to Si of the surface; its sort is unchecked against measurements", "r²SCAN": 291.16, "HSE06": 291.19, "PBEsol": 291.15}], "agreement": {"margin": 0.1, "all methods": {"on_each_member's_sign": {"agree": 2, "disagree": 0}, "on_each_pair's_order": {"agree": 1, "disagree": 0}}, "HSE06 against r²SCAN": {"on_each_member's_sign": {"agree": 2, "disagree": 0}, "on_each_pair's_order": {"agree": 1, "disagree": 0}, "mean_difference": 0.03, "mean_absolute_difference_as_percent_of_the_mean_size": 0.0, "mean_absolute_difference_in_changes_between_members_as_percent_of_their_mean_size": 0.0}, "PBEsol against r²SCAN": {"on_each_member's_sign": {"agree": 2, "disagree": 0}, "on_each_pair's_order": {"agree": 1, "disagree": 0}, "mean_difference": 0.02, "mean_absolute_difference_as_percent_of_the_mean_size": 0.0, "mean_absolute_difference_in_changes_between_members_as_percent_of_their_mean_size": 7.0}}}, {"quantity": "shift from the substrate's own line, of a surface atom that the species has changed, in eV", "methods_and_checks": ["Plane-wave PAW DFT in VASP 6.6.1, as the difference of total energies with and without a core hole, corrected on a surface for the hole's periodic images. Each functional takes the same structure, which r²SCAN+rVV10 in our DFT code relaxed, mostly from a learned potential's proposal. Each element's binding energies are tied to one measured line, so the functionals' agreement on their size shows little, and it's their changes between members that test them. The runs have a frozen core, and on our test molecules r²SCAN's 2p shifts of Al, Si, P and S were on average 6 to 7% larger than all-electron PySCF's, by up to 0.6 eV, and some metals' were off by as large a share or more. A small shift whose initial- and final-state parts nearly cancel can be off by a larger one. A member with unlike atoms of an element gives the sort that its note names. Unless the quantity names an element, that atom can be of another element from one member to the next, as the one that binds comes first. Outside metals each face has its own zero, its vacuum level, so a change of binding energy between faces includes that of their potentials, and spectra wouldn't show it as it stands. Members can differ in their site and coverage, and their own records have the known errors."], "members": [{"member": "AlMe3", "note": "2p3/2 of surface Si bonded to 3 N, and to C of the species; its sort is unchecked against measurements", "r²SCAN": -0.09, "HSE06": -0.06, "PBEsol": -0.08}, {"member": "AlMe2Cl", "note": "2p3/2 of surface Si bonded to 3 N, and to C of the species; its sort is unchecked against measurements", "r²SCAN": -0.33, "HSE06": -0.32, "PBEsol": -0.3}, {"member": "AlCl3", "note": "2p3/2 of surface Si bonded to 3 N, and to Cl of the species; the mean of 1 at 0.49 and 1 at 1.31 in r²SCAN; its sort is unchecked against measurements", "r²SCAN": 0.9, "HSE06": 0.97, "PBEsol": 0.85}], "agreement": {"margin": 0.1, "all methods": {"on_each_member's_sign": {"agree": 2, "disagree": 0, "too_close_to_tell": 1}, "on_each_pair's_order": {"agree": 3, "disagree": 0}}, "HSE06 against r²SCAN": {"on_each_member's_sign": {"agree": 2, "disagree": 0, "too_close_to_tell": 1}, "on_each_pair's_order": {"agree": 3, "disagree": 0}, "mean_difference": 0.0367, "mean_absolute_difference_as_percent_of_the_mean_size": 8.3, "mean_absolute_difference_in_changes_between_members_as_percent_of_their_mean_size": 4.9}, "PBEsol against r²SCAN": {"on_each_member's_sign": {"agree": 2, "disagree": 0, "too_close_to_tell": 1}, "on_each_pair's_order": {"agree": 3, "disagree": 0}, "mean_difference": -0.00333, "mean_absolute_difference_as_percent_of_the_mean_size": 6.8, "mean_absolute_difference_in_changes_between_members_as_percent_of_their_mean_size": 6.5}}}, {"quantity": "Cl 2p3/2 binding energy from the clean face's vacuum level, in eV", "methods_and_checks": ["Plane-wave PAW DFT in VASP 6.6.1, as the difference of total energies with and without a core hole, corrected on a surface for the hole's periodic images. Each functional takes the same structure, which r²SCAN+rVV10 in our DFT code relaxed, mostly from a learned potential's proposal. Each element's binding energies are tied to one measured line, so the functionals' agreement on their size shows little, and it's their changes between members that test them. The runs have a frozen core, and on our test molecules r²SCAN's 2p shifts of Al, Si, P and S were on average 6 to 7% larger than all-electron PySCF's, by up to 0.6 eV, and some metals' were off by as large a share or more. A small shift whose initial- and final-state parts nearly cancel can be off by a larger one. A member with unlike atoms of an element gives the sort that its note names. Unless the quantity names an element, that atom can be of another element from one member to the next, as the one that binds comes first. Outside metals each face has its own zero, its vacuum level, so a change of binding energy between faces includes that of their potentials, and spectra wouldn't show it as it stands. Members can differ in their site and coverage, and their own records have the known errors."], "members": [{"member": "AlMe2Cl", "note": "2p3/2 of Cl in AlMe2Cl, bonded to Al, and to Si of the surface; its sort is unchecked against measurements", "r²SCAN": 206.47, "HSE06": 206.46, "PBEsol": 206.42}, {"member": "AlCl3", "note": "2p3/2 of Cl in AlCl3, bonded to Al, and to Si of the surface; its sort is unchecked against measurements", "r²SCAN": 206.4, "HSE06": 206.39, "PBEsol": 206.35}], "agreement": {"margin": 0.1, "all methods": {"on_each_member's_sign": {"agree": 2, "disagree": 0}, "on_each_pair's_order": {"agree": 0, "disagree": 0, "too_close_to_tell": 1}}, "HSE06 against r²SCAN": {"on_each_member's_sign": {"agree": 2, "disagree": 0}, "on_each_pair's_order": {"agree": 0, "disagree": 0, "too_close_to_tell": 1}, "mean_difference": -0.01, "mean_absolute_difference_as_percent_of_the_mean_size": 0.0, "mean_absolute_difference_in_changes_between_members_as_percent_of_their_mean_size": null}, "PBEsol against r²SCAN": {"on_each_member's_sign": {"agree": 2, "disagree": 0}, "on_each_pair's_order": {"agree": 0, "disagree": 0, "too_close_to_tell": 1}, "mean_difference": -0.05, "mean_absolute_difference_as_percent_of_the_mean_size": 0.0, "mean_absolute_difference_in_changes_between_members_as_percent_of_their_mean_size": null}}}]}